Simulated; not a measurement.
{"material": "P4/nmm ZrSiSe(001) on P-3m1 TiTe₂(0001)", "family": "joints between two conductors", "design": {"substrate": "TiTe2", "film": "ZrSiSe", "fit": 1}, "method": "One abrupt interface between two stoichiometric slabs in vacuum, at 0 K, with the film strained to the substrate. Indices are on the axes of each space group's standard setting. Each crystal was relaxed beforehand in r²SCAN+rVV10 in VASP. The learned potential PET-MAD ranked its faces and endings, and with D3 chose the arrangement, and but for magnetic metals and some other magnets set the film's thinning and inner displacements and each slab's far face, which DFT holds as they are. r²SCAN+rVV10 in our DFT code (PAW, 480 eV, dipole correction) relaxed up to 6 Å on each side of the interface, and the same atoms of each slab alone, for up to three pairs of endings. The values are those of the pair with the highest work of separation less the cost of its two cuts, which is the potential's less what the bare slabs gain in DFT.", "check_against_measurements": {"summary": "The works were compared with published values for 30 pairs. The 6 pairs of solid elements, whose values rest on estimated surface energies, were 0.27 J/m² off (root mean square), but the 24 of a metal on a carbide, nitride or boride, mostly measured as liquid drops and then raised by 28% (the median by which the solid metals' calculated surface energies exceed their liquids' measured surface tensions), were 1.3 J/m² too high on average, and their differences hardly beat predicting none (1.15 against 1.26 J/m²). The work functions of 41 faces, nearly all of elements, were 0.31 eV off, and 0.11 eV too low on average. Works between other compounds, and the distance, are unchecked. About a fifth of the library was added after this comparison: most of its magnets, ordered alloys and semimetals, every crystal of over 24 atoms, and those with Pr, Nd or a noble gas.", "properties": {"work of separation": {"bar": "missed, with an error in a change of 1.18 J/m², against a bar of 0.45 and 1.44 for predicting no change", "least_change_taken_as_resolved": "1.45 J/m²"}, "contact potential": {"bar": "missed, with an error in a change of 0.41 eV, against a bar of 0.30 and 0.82 for predicting no change", "least_change_taken_as_resolved": "0.45 eV"}}}, "warnings": ["Nothing tests how far the two crystals would react in time, or whether this interface could be grown. Other faces, endings or oxygen contents can give very different values."], "caution": "Some of these results are doubtful; see the notes after them.", "substrate": {"formula": "TiTe2", "space_group": "P-3m1", "lattice_lengths_A": [3.782, 3.782, 6.66], "face": "(0001)", "cells_in_the_ending": 1, "outer_planes_before_relaxing": "Te, Ti at 1.7 Å", "on_the_relaxed_bare_face": "each element's outermost atom lies at a depth of 0.0 Å for Te and 1.7 Å for Ti", "bare_work_function_eV": 5.02}, "film": {"formula": "ZrSiSe", "space_group": "P4/nmm", "lattice_lengths_A": [3.61, 3.61, 8.538], "face": "(001)", "cells_in_the_ending": 1, "outer_planes_before_relaxing": "Se, Zr at 1.0 Å", "on_the_relaxed_bare_face": "each element's outermost atom lies at a depth of 0.0 Å for Se, 1.1 Å for Zr and 3.2 Å for Si", "note": "The lattice lengths are the unstrained crystal's, and the bare levels the strained film's.", "bare_work_function_eV": 4.95}, "fit": "11 cells of ZrSiSe(001) on 12 of TiTe₂(0001), with [130] along [11-20], in 148.7 Å² and 204 atoms; the film is strained by +4.8% and −1.0% in the plane and −2.0% along its normal", "values": {"work_of_separation_J_per_m2": 0.29, "shortest_distance_across_A": 3.55, "contact_potential_eV": -0.07}, "standard_errors": {}, "definitions": {"work_of_separation_J_per_m2": "The energy to part the interface into two relaxed slabs, with the film still strained.", "shortest_distance_across_A": "The shortest distance between an atom of the substrate and one of the film.", "contact_potential_eV": "The film's work function less the substrate's, on the bare faces that join."}, "search": ["the learned potential PET-MAD, with D3's dispersion, relaxed 32 placings, and has a work of separation of 0.33 J/m² for this one", "TiTe₂ ends, before relaxing and in one cell of its face, in Te, Ti at 1.7 Å", "ZrSiSe ends, before relaxing and in one cell of its face, in Se, Zr at 1.0 Å"], "other_endings": [], "bonding": "shortest distance across 3.55 Å (Se–Te, the film's atom first); contacts within 1.17 times their covalent radii and 0.7 Å of both atoms' shortest: none", "structure": {"cell_A": [[-11.347, 0.0, 0.0], [3.782, -13.102, 0.0], [0.0, 0.0, 43.2]], "symbols": "Te Ti Te Te Ti Te Te Ti Te Te Ti Te Te Ti Te Te Ti Te Te Ti Te Te Ti Te Te Ti Te Te Ti Te Te Ti Te Te Ti Te Te Ti Te Te Ti Te Te Ti Te Te Ti Te Te Ti Te Te Ti Te Te Ti Te Te Ti Te Te Ti Te Te Ti Te Te Ti Te Te Ti Te Se Zr Si Si Zr Se Se Zr Si Si Zr Se Se Zr Si Si Zr Se Se Zr Si Si Zr Se Se Zr Si Si Zr Se Se Zr Si Si Zr Se Se Zr Si Si Zr Se Se Zr Si Si Zr Se Se Zr Si Si Zr Se Se Zr Si Si Zr Se Se Zr Si Si Zr Se Se Zr Si Si Zr Se Se Zr Si Si Zr Se Se Zr Si Si Zr Se Se Zr Si Si Zr Se Se Zr Si Si Zr Se Se Zr Si Si Zr Se Se Zr Si Si Zr Se Se Zr Si Si Zr Se Se Zr Si Si Zr Se Se Zr Si Si Zr Se Se Zr Si Si Zr Se", "substrate_atoms": 72, "positions_from_the_learned_potential_A": [[-3.79, -8.74, 7.53], [-5.68, -9.84, 9.24], [-5.68, -7.64, 10.95], [-3.76, -8.72, 14.12], [-5.67, -9.83, 15.8], [-5.67, -7.67, 17.56], [-5.68, -5.46, 7.53], [-7.58, -6.56, 9.24], [-7.57, -4.37, 10.95], [-5.69, -5.47, 14.15], [-7.55, -6.55, 15.88], [-7.59, -4.34, 17.57], [-7.57, -2.19, 7.53], [-9.47, -3.29, 9.24], [-9.46, -1.09, 10.95], [-7.57, -2.2, 14.1], [-9.48, -3.28, 15.81], [-9.47, -1.06, 17.45], [-0.01, -8.74, 7.53], [-1.9, -9.84, 9.24], [-1.9, -7.64, 10.95], [0.02, -8.71, 14.13], [-1.86, -9.82, 15.82], [-1.88, -7.63, 17.54], [-1.9, -5.46, 7.53], [-3.79, -6.56, 9.24], [-3.79, -4.37, 10.95], [-1.89, -5.48, 14.13], [-3.78, -6.56, 15.85], [-3.81, -4.36, 17.53], [-3.79, -2.19, 7.53], [-5.68, -3.29, 9.24], [-5.68, -1.09, 10.95], [-3.81, -2.2, 14.1], [-5.71, -3.28, 15.84], [-5.69, -1.07, 17.51], [-1.9, -12.02, 7.53], [-7.58, -0.01, 9.24], [-3.79, -10.92, 10.95], [-1.88, -11.99, 14.09], [-7.56, -0.0, 15.78], [-3.76, -10.92, 17.47], [-7.57, -8.74, 7.53], [1.88, -9.84, 9.24], [1.88, -7.64, 10.95], [-7.56, -8.71, 14.13], [1.9, -9.82, 15.84], [1.9, -7.64, 17.59], [-9.46, -5.46, 7.53], [-0.01, -6.56, 9.24], [-0.01, -4.37, 10.95], [-9.45, -5.48, 14.14], [0.02, -6.55, 15.86], [-0.02, -4.33, 17.52], [-0.01, -2.19, 7.53], [-1.9, -3.29, 9.24], [-1.9, -1.09, 10.95], [-0.01, -2.21, 14.08], [-1.92, -3.3, 15.8], [-1.9, -1.1, 17.46], [1.88, -12.02, 7.53], [-3.79, -0.01, 9.24], [-0.01, -10.92, 10.95], [1.88, -11.98, 14.09], [-3.8, -0.01, 15.79], [0.03, -10.93, 17.52], [-5.68, -12.02, 7.53], [-0.01, -0.01, 9.24], [-7.57, -10.92, 10.95], [-5.66, -11.99, 14.08], [-0.02, -0.01, 15.75], [-7.54, -10.95, 17.49], [-8.09, -4.05, 35.67], [-9.29, -1.67, 34.58], [-7.57, -2.26, 32.44], [-9.81, -3.45, 32.45], [-8.09, -4.05, 30.31], [-9.29, -1.67, 29.31], [-8.09, -4.05, 27.23], [-9.29, -1.66, 26.23], [-7.57, -2.26, 24.09], [-9.81, -3.46, 24.1], [-8.08, -4.05, 21.95], [-9.29, -1.68, 20.91], [-9.12, -7.62, 35.67], [1.02, -5.24, 34.58], [-8.61, -5.84, 32.44], [0.51, -7.03, 32.45], [-9.12, -7.62, 30.31], [1.02, -5.24, 29.31], [-9.12, -7.62, 27.23], [1.02, -5.24, 26.23], [-8.6, -5.83, 24.09], [0.51, -7.03, 24.09], [-9.13, -7.62, 21.94], [1.03, -5.25, 20.88], [-1.21, -6.43, 35.67], [-2.42, -4.05, 34.58], [-0.7, -4.64, 32.44], [-2.93, -5.84, 32.45], [-1.21, -6.43, 30.31], [-2.42, -4.05, 29.31], [-1.21, -6.43, 27.23], [-2.42, -4.05, 26.23], [-0.7, -4.64, 24.09], [-2.93, -5.83, 24.09], [-1.21, -6.43, 21.96], [-2.4, -4.04, 20.88], [-4.65, -5.24, 35.67], [-5.85, -2.86, 34.58], [-4.14, -3.45, 32.44], [-6.37, -4.64, 32.45], [-4.65, -5.24, 30.31], [-5.86, -2.86, 29.31], [-4.65, -5.24, 27.23], [-5.85, -2.86, 26.23], [-4.13, -3.45, 24.09], [-6.37, -4.64, 24.09], [-4.65, -5.24, 21.95], [-5.84, -2.86, 20.87], [-6.71, -12.39, 35.67], [-7.92, -10.01, 34.58], [-6.2, -10.6, 32.44], [2.91, -11.79, 32.45], [-6.71, -12.39, 30.31], [-7.92, -10.0, 29.31], [-6.71, -12.39, 27.23], [-7.92, -10.0, 26.23], [-6.2, -10.6, 24.09], [2.91, -11.79, 24.1], [-6.72, -12.38, 21.97], [-7.93, -9.99, 20.89], [1.19, -11.2, 35.67], [-0.01, -8.81, 34.58], [1.71, -9.41, 32.44], [-0.53, -10.6, 32.45], [1.19, -11.19, 30.31], [-0.01, -8.81, 29.31], [1.2, -11.19, 27.23], [-0.01, -8.81, 26.23], [1.71, -9.4, 24.09], [-0.53, -10.6, 24.1], [1.19, -11.19, 21.96], [-0.02, -8.81, 20.86], [-2.24, -10.01, 35.67], [-3.45, -7.62, 34.58], [-1.73, -8.22, 32.44], [-3.96, -9.41, 32.45], [-2.24, -10.0, 30.31], [-3.45, -7.62, 29.31], [-2.24, -10.0, 27.23], [-3.45, -7.62, 26.23], [-1.73, -8.22, 24.09], [-3.97, -9.41, 24.1], [-2.25, -10.0, 21.96], [-3.46, -7.62, 20.87], [-5.68, -8.81, 35.67], [-6.89, -6.43, 34.58], [-5.17, -7.03, 32.44], [-7.4, -8.22, 32.45], [-5.68, -8.81, 30.31], [-6.89, -6.43, 29.31], [-5.68, -8.81, 27.23], [-6.89, -6.43, 26.23], [-5.17, -7.02, 24.09], [-7.4, -8.21, 24.09], [-5.69, -8.81, 21.96], [-6.88, -6.42, 20.87], [-0.18, -2.86, 35.67], [-1.38, -0.48, 34.58], [-11.01, -1.07, 32.44], [-1.9, -2.26, 32.45], [-0.18, -2.86, 30.31], [-1.39, -0.47, 29.31], [-0.18, -2.86, 27.23], [-1.38, -0.47, 26.23], [-11.01, -1.07, 24.09], [-1.9, -2.26, 24.1], [-0.18, -2.86, 21.96], [-1.38, -0.46, 20.9], [-3.62, -1.67, 35.67], [-1.04, -12.39, 34.58], [0.68, -12.98, 32.44], [-5.34, -1.07, 32.45], [-3.62, -1.67, 30.31], [-1.04, -12.39, 29.31], [-3.62, -1.67, 27.23], [-1.04, -12.38, 26.23], [0.68, -12.98, 24.09], [-5.34, -1.07, 24.1], [-3.62, -1.66, 21.96], [-1.05, -12.39, 20.87], [-7.06, -0.48, 35.67], [-4.48, -11.2, 34.58], [-2.76, -11.79, 32.44], [-5.0, -12.98, 32.45], [-7.06, -0.47, 30.31], [-4.48, -11.19, 29.31], [-7.06, -0.47, 27.23], [-4.48, -11.19, 26.23], [-2.76, -11.79, 24.09], [-4.99, -12.98, 24.1], [-7.06, -0.48, 21.96], [-4.5, -11.2, 20.91]], "relaxed_positions_A": [[-3.79, -8.74, 7.53], [-5.68, -9.84, 9.24], [-5.68, -7.64, 10.95], [-3.77, -8.73, 14.13], [-5.67, -9.83, 15.8], [-5.67, -7.67, 17.54], [-5.68, -5.46, 7.53], [-7.58, -6.56, 9.24], [-7.57, -4.37, 10.95], [-5.69, -5.47, 14.15], [-7.56, -6.55, 15.87], [-7.59, -4.34, 17.56], [-7.57, -2.19, 7.53], [-9.47, -3.29, 9.24], [-9.46, -1.09, 10.95], [-7.58, -2.2, 14.11], [-9.48, -3.27, 15.82], [-9.48, -1.06, 17.46], [-0.01, -8.74, 7.53], [-1.9, -9.84, 9.24], [-1.9, -7.64, 10.95], [0.02, -8.72, 14.14], [-1.87, -9.81, 15.81], [-1.88, -7.64, 17.54], [-1.9, -5.46, 7.53], [-3.79, -6.56, 9.24], [-3.79, -4.37, 10.95], [-1.89, -5.48, 14.14], [-3.79, -6.56, 15.84], [-3.81, -4.36, 17.52], [-3.79, -2.19, 7.53], [-5.68, -3.29, 9.24], [-5.68, -1.09, 10.95], [-3.81, -2.2, 14.11], [-5.71, -3.28, 15.82], [-5.69, -1.07, 17.5], [-1.9, -12.02, 7.53], [-7.58, -0.01, 9.24], [-3.79, -10.92, 10.95], [-1.89, -11.99, 14.1], [-7.57, 0.01, 15.78], [-3.76, -10.92, 17.47], [-7.57, -8.74, 7.53], [1.88, -9.84, 9.24], [1.88, -7.64, 10.95], [-7.56, -8.72, 14.14], [1.9, -9.82, 15.83], [1.9, -7.64, 17.58], [-9.46, -5.46, 7.53], [-0.01, -6.56, 9.24], [-0.01, -4.37, 10.95], [-9.45, -5.47, 14.15], [0.01, -6.54, 15.85], [-0.03, -4.33, 17.52], [-0.01, -2.19, 7.53], [-1.9, -3.29, 9.24], [-1.9, -1.09, 10.95], [-0.01, -2.21, 14.1], [-1.93, -3.29, 15.79], [-1.91, -1.1, 17.46], [1.88, -12.02, 7.53], [-3.79, -0.01, 9.24], [-0.01, -10.92, 10.95], [1.88, -11.99, 14.1], [-3.8, 0.0, 15.79], [0.02, -10.93, 17.52], [-5.68, -12.02, 7.53], [-0.01, -0.01, 9.24], [-7.57, -10.92, 10.95], [-5.67, -12.0, 14.09], [-0.02, -0.01, 15.75], [-7.55, -10.95, 17.49], [-8.09, -4.05, 35.72], [-9.29, -1.67, 34.62], [-7.58, -2.26, 32.49], [-9.81, -3.45, 32.5], [-8.09, -4.05, 30.35], [-9.3, -1.67, 29.36], [-8.09, -4.05, 27.28], [-9.29, -1.67, 26.28], [-7.57, -2.27, 24.13], [-9.81, -3.46, 24.14], [-8.08, -4.06, 22.0], [-9.29, -1.69, 20.95], [-9.12, -7.62, 35.72], [1.02, -5.24, 34.62], [-8.61, -5.84, 32.49], [0.5, -7.03, 32.5], [-9.12, -7.62, 30.35], [1.02, -5.24, 29.36], [-9.12, -7.62, 27.28], [1.02, -5.24, 26.28], [-8.61, -5.84, 24.13], [0.51, -7.03, 24.13], [-9.12, -7.62, 22.0], [1.03, -5.26, 20.92], [-1.21, -6.43, 35.72], [-2.42, -4.05, 34.62], [-0.7, -4.65, 32.49], [-2.93, -5.84, 32.5], [-1.21, -6.43, 30.35], [-2.42, -4.05, 29.36], [-1.21, -6.43, 27.28], [-2.42, -4.05, 26.28], [-0.7, -4.65, 24.13], [-2.93, -5.84, 24.13], [-1.21, -6.44, 22.0], [-2.4, -4.05, 20.92], [-4.65, -5.24, 35.72], [-5.86, -2.86, 34.62], [-4.14, -3.45, 32.49], [-6.37, -4.65, 32.5], [-4.65, -5.24, 30.35], [-5.86, -2.86, 29.36], [-4.65, -5.24, 27.28], [-5.86, -2.86, 26.28], [-4.13, -3.46, 24.13], [-6.37, -4.65, 24.14], [-4.65, -5.24, 22.0], [-5.84, -2.87, 20.91], [-6.72, -12.39, 35.72], [-7.92, -10.01, 34.62], [-6.2, -10.6, 32.49], [2.91, -11.79, 32.5], [-6.72, -12.39, 30.35], [-7.92, -10.01, 29.36], [-6.71, -12.39, 27.28], [-7.92, -10.0, 26.28], [-6.2, -10.6, 24.13], [2.91, -11.79, 24.14], [-6.72, -12.39, 22.02], [-7.93, -9.98, 20.93], [1.19, -11.2, 35.72], [-0.01, -8.82, 34.62], [1.71, -9.41, 32.49], [-0.53, -10.6, 32.5], [1.19, -11.2, 30.35], [-0.01, -8.81, 29.36], [1.19, -11.2, 27.28], [-0.01, -8.81, 26.28], [1.71, -9.41, 24.13], [-0.53, -10.6, 24.14], [1.19, -11.19, 22.01], [-0.02, -8.82, 20.9], [-2.25, -10.01, 35.72], [-3.45, -7.63, 34.62], [-1.73, -8.22, 32.49], [-3.97, -9.41, 32.5], [-2.25, -10.01, 30.35], [-3.45, -7.62, 29.36], [-2.24, -10.01, 27.28], [-3.45, -7.62, 26.28], [-1.73, -8.22, 24.13], [-3.97, -9.41, 24.14], [-2.25, -10.01, 22.01], [-3.46, -7.63, 20.91], [-5.68, -8.82, 35.72], [-6.89, -6.43, 34.62], [-5.17, -7.03, 32.49], [-7.4, -8.22, 32.5], [-5.68, -8.81, 30.35], [-6.89, -6.43, 29.36], [-5.68, -8.81, 27.28], [-6.89, -6.43, 26.28], [-5.17, -7.03, 24.13], [-7.41, -8.22, 24.14], [-5.69, -8.81, 22.01], [-6.89, -6.42, 20.91], [-0.18, -2.86, 35.72], [-1.39, -0.48, 34.62], [-11.01, -1.07, 32.49], [-1.9, -2.26, 32.5], [-0.18, -2.86, 30.35], [-1.39, -0.48, 29.36], [-0.18, -2.86, 27.28], [-1.39, -0.48, 26.28], [-11.01, -1.07, 24.13], [-1.9, -2.26, 24.14], [-0.18, -2.86, 22.02], [-1.37, -0.46, 20.94], [-3.62, -1.67, 35.72], [-1.04, -12.39, 34.62], [0.68, -12.98, 32.49], [-5.34, -1.07, 32.5], [-3.62, -1.67, 30.35], [-1.04, -12.39, 29.36], [-3.62, -1.67, 27.28], [-1.04, -12.39, 26.28], [0.68, -12.98, 24.13], [-5.34, -1.07, 24.14], [-3.62, -1.67, 22.01], [-1.05, -12.39, 20.91], [-7.06, -0.48, 35.72], [-4.48, -11.2, 34.62], [-2.76, -11.79, 32.49], [-5.0, -12.98, 32.5], [-7.06, -0.48, 30.35], [-4.48, -11.2, 29.36], [-7.06, -0.48, 27.28], [-4.48, -11.2, 26.28], [-2.76, -11.79, 24.13], [-4.99, -12.99, 24.14], [-7.06, -0.48, 22.01], [-4.5, -11.21, 20.94]], "largest_force_eV_per_A": 0.029}, "notes_on_the_results": {"warnings": ["ZrSiSe has few states at its Fermi level, which its faces, strain or doping can therefore move, and it's calculated without spin–orbit coupling."]}, "run_times": ["structure search with the learned potential PET-MAD and D3 (204 atoms): 219 s on 16 vCPUs (AMD EPYC).", "r²SCAN+rVV10 relaxation of a slab in our DFT code, 3 runs (72 to 204 atoms): 111 to 517 s each on 16 vCPUs (Intel Xeon).", "r²SCAN+rVV10 single point of a slab in our DFT code (204 atoms): 484 s on 60 vCPUs (Intel Xeon).", "r²SCAN+rVV10 single point of a slab in our DFT code, 2 runs (72 to 132 atoms): 243 to 377 s each on 16 vCPUs (Intel Xeon)."]}